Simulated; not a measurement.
{"material": "amorphous Hf₀.₇Sr₀.₃O₁.₀₃N₀.₄₄ on GaN", "family": "amorphous insulators on GaN and silicon carbide", "design": {"channel": "GaN", "host": "Hf", "guest": "Sr", "share": 0.3, "nitrogen": 0.3}, "what": "band alignment of amorphous Hf₀.₇Sr₀.₃O₁.₀₃N₀.₄₄ on GaN(0001)", "method": "The line-up is the mean of 10 stacks in r²SCAN, and the insulator's edges are the median of 6 vibrating cells in dielectric-dependent PBE0. All were quenched with the learned potential PET-MAD. The channel's edges are HSE06's, with spin–orbit coupling. The code is our DFT code, but for the channel's lattice and spin–orbit shift and the permittivity, which are VASP's. The interfaces are abrupt, with no interlayer. A stack has a gap if r²SCAN gives it over 0.3 eV at its one k-point. The others are averaged in, and the barriers are unsound if they are the majority. The optical permittivity is from r²SCAN in VASP.", "check_against_measurements": {"summary": "Barriers for holes were compared with 18 photoemission values from three groups, mostly of simple oxides on GaN. A change of insulator within one group's values was 0.63 eV off, against 1.03 eV for predicting no change, but among the metal oxides alone it was hardly better than predicting no change. Barriers for electrons failed the same check (1.6 eV off, no better than no change), and oxynitrides, the interface's own dipole and the other properties are unchecked.", "properties": {"barrier for holes": {"bar": "missed, with an error in a change of 0.63 eV, where 0.5 was allowed and predicting no change gives 1.03", "least_change_taken_as_resolved": "0.65 eV"}}, "failed": {"barrier for electrons": "an error in a change of 1.63 eV, against a bar of 0.50 and 1.60 for predicting no change"}}, "known_limit": "Against 12 measured cases on GaN and SiC, ten of this method's conduction edges were within about 0.8 eV, as often high as low. MgO's was about 3 eV too low, and that of an oxide of Al and Ti 1.5 eV too high. So a change in the barrier for electrons between insulators was no better than predicting none.", "caveats": ["By our own rule, a cell is partly crystallised if its cations' strongest Bragg peak is over half a perfect crystal's. Glassy ones have 0.15 to 0.4 of it, and some lie between.", "The hybrid's gaps of these glasses can miss those of real films by about 2 eV either way. Silica's is 9.9 eV against a measured 8.9 (Afanas'ev and Stesmans, 2000), and MgO's barriers on GaN are 2.3 eV for holes and 0.1 for electrons, against a measured 1.2 and 2.8 (Supardan and colleagues, 2019)."], "against_photoemission": "This very pair wasn't compared. In the check's HfO₂ on GaN, the barrier for holes is 0.31 eV above the median of 2 series of measurements (whose values span 1.3 eV). Nitrogen moves the valence edge, and this design may miss by another amount.", "percent_of_stacks_with_a_gap": 80.0, "channel_gap_ev": 3.154, "values": {"electron_barrier_ev": 1.57, "hole_barrier_ev": -0.444, "insulator_gap_ev": 4.28, "density_g_cm3": 7.419, "optical_permittivity": 4.256}, "standard_errors_of_sampling": {"electron_barrier_ev": 0.193, "hole_barrier_ev": 0.189, "insulator_gap_ev": 0.108, "density_g_cm3": 0.156, "optical_permittivity": 0.095}, "partly_crystallised_but_counted_with_the_rest": {"stacks": "0 of 10", "cells_of_the_glass": "0 of 6"}, "definitions": "The barrier for holes is the channel's valence edge less the insulator's, and that for electrons is the insulator's conduction edge less the channel's. By our own rule, the glass's valence edge passes over one filled level for every 20 anions, which in oxides usually puts it 0.2 to 0.7 eV under the highest, and with nitrogen can put it further. Its conduction edge passes over up to as many empty levels that are spread over fewer than ten atoms.", "run_times": ["r²SCAN and HSE06 on the channel's crystal in our DFT code (4 atoms): 11 s on 16 vCPUs (Intel Xeon).", "melt, quench and vibrations of the glass with PET-MAD, 6 runs (99 atoms): 633 to 1,628 s each on 4 vCPUs (AMD EPYC, Intel Xeon).", "r²SCAN relaxation of the glass in our DFT code, 6 runs (99 atoms): 252 to 571 s each on 16 vCPUs (Intel Xeon).", "levels of the glass in our DFT code, once with HSE06 and twice with dielectric-dependent PBE0, 6 runs (99 atoms): 800 to 1,305 s each on 16 vCPUs (Intel Xeon).", "melt and quench of the insulator on the channel with PET-MAD, 10 runs (285 atoms): 949 to 1,520 s each on 16 vCPUs (AMD EPYC).", "r²SCAN relaxation of the stack in our DFT code, 10 runs (375 atoms): 633 to 1,257 s each on 16 vCPUs (Intel Xeon)."]}